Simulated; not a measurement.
{"molecule": "RuMe2", "what": "The cross section and rate for the ionisation of dimethylruthenium by electrons, with its polarisability, in the gas", "formula": "C2H6Ru", "ligands": {"Me": "methyl"}, "about": "Each species is calculated as one molecule in vacuum, in its lowest form found. Molecules are chosen to fill series, and some have never been made.", "series": ["The ions of MMe2, in the gas", "The ions of RuMeX, in the gas", "The ions of RuX2, in the gas", "The ions of RuCp₂₋ₙMeₙ, in the gas", "The ions of Ru(EtCp)₂₋ₙMeₙ, in the gas", "The ions of RuMeₙ, in the gas", "The ions of RuMe₂₋ₙFₙ, in the gas", "The ions of RuMe₂₋ₙClₙ, in the gas"], "method": {"structure": "The lowest form found of the neutral, a triplet, from starts that the learned potential OrbMol-v2 proposed. It was relaxed in ωB97X-D3(BJ), in PySCF.", "cross_section": "The binary-encounter-Bethe (BEB) model of Kim and Rudd (Phys. Rev. A 50, 3954), a formula with no fitted constant, on the binding and kinetic energies of Hartree–Fock orbitals from PySCF 2.15.1. Those are in def2-TZVP. The level with the largest share (99%) of the orbital that ωB97X-D3(BJ)'s ion lacks is moved to ωB97M-V's vertical ionisation energy, as is any that lies above that, and the others keep Hartree–Fock's energies, which are often too deep. The rates depend strongly on those levels, so they're rougher than the peak. It's the total over all the ions that a collision gives, but leaves out excitation followed by autoionisation. Orbitals of like energies are listed together. Atoms beyond Ne have that basis uncontracted, and SBKJC core potentials, after Huo and Kim (Chem. Phys. Lett. 319, 576). Ionisation from those cores is left out.", "on_G₀W₀'s_levels": "The same sum, on ωB97X-D3(BJ)'s orbitals in that basis, with their binding energies from PySCF's G₀W₀ (density-fitted, by analytic continuation), and with no level moved. Each estimates a band of the photoelectron spectrum, without spin–orbit coupling, though beyond about 20 eV a real band often breaks up into satellites. Levels that DFT puts deeper than 40 eV only keep DFT's energies, and are marked so. A level's make-up is Löwdin's, in the free atoms' orbitals. Each spin has levels of its own, which only roughly stand for the ion's multiplets.", "dipole_and_polarisability": "ωB97M-V without its VV10 term, in PySCF, with all electrons in x2c-TZVPPall and diffuse functions. The polarisability is the electronic part alone, from the dipole in small static fields."}, "checks_against_measurements": ["On 1 measured peak cross section of a transition metal's compound, BEB on Hartree–Fock's levels is off by 0.30 Å² (2.0%), but that is too few to judge. BEB on G₀W₀'s levels is off by 9.7%.", "The rates, and the cross sections away from the peak, aren't checked.", "On 23 measured first photoelectron bands of transition metals' compounds (mostly closed shells), G₀W₀ is off by a mean of 0.25 eV (2.6%) and at most 0.7 eV, which passes the limit of 5% that was set beforehand. Their deeper levels aren't checked.", "On 16 measured polarisabilities (of hydrides, halides, three metallocenes and OsO4), ωB97M-V is off by a mean of 0.31 Å³ (3.6%), which passes the limit of 6% that was set beforehand, as do its trends. It had no case like this one, so this counts as unchecked."], "doubts": ["Some of these results are doubtful; see the notes after them."], "vertical_ionisation_energy_eV": {"ωB97M-V": 7.49, "PBE0-D3(BJ)": 7.39, "r²SCAN-D4": 7.32, "B2GP-PLYP-D3(BJ)": 7.45, "CCSD(T)": 7.43}, "Hartree–Fock_orbitals_[binding_eV,kinetic_eV,electrons]": [[8.0, 28.5, 1], [9.5, 64.6, 2, "moved to the ionisation energy"], [10.7, 34.0, 1], [10.7, 64.0, 2], [11.0, 39.6, 1], [11.4, 47.8, 1], [11.7, 64.0, 1], [12.1, 58.3, 1], [14.1, 25.6, 2], [14.4, 25.1, 1], [14.6, 29.1, 3], [14.8, 26.6, 1], [15.0, 30.5, 1], [24.1, 33.7, 3], [24.5, 33.6, 1], [56.8, 60.1, 3], [61.2, 59.6, 3], [84.6, 37.3, 1], [88.1, 37.0, 1], [304.3, 435.9, 4]], "BEB_cross_section_Å²": {"8 eV": 0.0822, "10 eV": 0.658, "12 eV": 1.43, "15 eV": 2.99, "20 eV": 5.95, "30 eV": 9.67, "50 eV": 12.5, "70 eV": 12.9, "100 eV": 12.5, "200 eV": 9.89, "500 eV": 5.82, "1000 eV": 3.53}, "its_peak": {"eV": 70, "Å²": 12.9}, "BEB_rate_coefficient_for_Maxwellian_electrons_m³_per_s": {"kT = 2 eV": {"value": 8.1e-16, "with_the_methods'_highest_and_lowest_ionisation_energies": [8.1e-16, 8.6e-16]}, "kT = 3 eV": {"value": 4.7e-15, "with_the_methods'_highest_and_lowest_ionisation_energies": [4.7e-15, 4.9e-15]}, "kT = 5 eV": {"value": 2.4e-14, "with_the_methods'_highest_and_lowest_ionisation_energies": [2.4e-14, 2.4e-14]}, "kT = 10 eV": {"value": 1e-13, "with_the_methods'_highest_and_lowest_ionisation_energies": [1e-13, 1e-13]}}, "on_G₀W₀'s_levels": {"G₀W₀_levels_[binding_eV,kinetic_eV,electrons,make-up]": [[7.5, 63.7, 2, "92% Ru 4d"], [7.8, 38.0, 1, "36% C 2p, 35% Ru 4d"], [8.4, 64.4, 2, "90% Ru 4d"], [9.2, 65.9, 1, "93% Ru 4d"], [9.8, 36.3, 1, "68% C 2p"], [10.2, 44.9, 1, "51% C 2p, 41% Ru 4d"], [10.4, 49.0, 1, "51% Ru 4d, 41% C 2p"], [10.7, 47.4, 1, "48% Ru 4d, 45% C 2p"], [13.5, 26.7, 5, "57% C 2p, 37% H 1s"], [13.8, 27.0, 3, "54% C 2p, 34% H 1s"], [21.3, 34.6, 4, "52% C 2s, 41% H 1s"], [51.1, 60.3, 3, "99% Ru 4p", "DFT's"], [52.8, 60.1, 3, "99% Ru 4p", "DFT's"], [75.4, 37.4, 2, "97% Ru 4s", "DFT's"], [278.7, 435.5, 4, "99% C 1s", "DFT's"]], "BEB_cross_section_Å²": {"8 eV": 0.0964, "10 eV": 0.894, "12 eV": 2.1, "15 eV": 4.14, "20 eV": 7.45, "30 eV": 11.6, "50 eV": 14.5, "70 eV": 14.9, "100 eV": 14.3, "200 eV": 11.2, "500 eV": 6.53, "1000 eV": 3.95}, "its_peak": {"eV": 68, "Å²": 14.9}, "BEB_rate_coefficient_for_Maxwellian_electrons_m³_per_s": {"kT = 2 eV": 1.1e-15, "kT = 3 eV": 6.3e-15, "kT = 5 eV": 3.1e-14, "kT = 10 eV": 1.3e-13}, "agreement": "Its first level, at 7.50 eV, is within 1% of ωB97M-V's vertical ionisation energy without its spin–orbit shift. Its peak is 15% above that on Hartree–Fock's levels, and its rate at kT = 3 eV is 34% above theirs."}, "in_ωB97M-V": {"dipole_moment_D": 1.63, "mean_polarisability_Å³": 10.8}, "atoms_in_ωB97X-D3(BJ)_Å": "Ru 0.000 0.000 0.000; C -1.930 0.470 0.279; H -2.174 1.444 -0.161; H -2.109 0.523 1.365; H -2.594 -0.290 -0.146; C 0.326 -0.092 -1.977; H -0.288 -0.866 -2.450; H 0.124 0.869 -2.463; H 1.388 -0.345 -2.131", "notes_on_the_results": {"doubts": ["In r²SCAN-D4, RuMe2⁺ at the neutral's structure slid away from the electronic state that it started in."]}, "run_times": ["ωB97X-D3(BJ) relaxations of a neutral species, with its vibrations, and its single points in four functionals and with spin–orbit coupling, and its ions at that structure, its Hartree–Fock orbitals and its dipole in small fields, in PySCF (9 atoms): 928 s on 4 vCPUs (AMD EPYC).", "ωB97X-D3(BJ) single points of a neutral and its cation, with the neutral's Hartree–Fock orbitals and G0W0 levels, in PySCF (9 atoms): 58 s on 4 vCPUs (Intel Xeon)."]}